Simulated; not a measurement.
{"film": "TiSi", "face": "TiSi(210)", "precursor": "Ti(C6H6)2", "co_reactants": ["SiHCl3", "H2"], "abbreviations": {"C6H6": "benzene, C6H6"}, "about": "A calculated cycle of thermal atomic layer deposition (ALD), in growth on one face of the film itself, so it says nothing of nucleation on another material. Its values are calculated, and use a measurement only where they say so. The precursor and the process may never have been tried, and volatility wasn't calculated. * marks an adsorbed species, (g) a gas and (s) a solid. Formulas show which atoms are joined, and no multiple bonds.", "caveat": "In rev-vdW-DF2's tests of this slab with Cl, CO and an adatom, a finer k-mesh than the energies' moved an energy of adsorption by up to 0.005 eV (0.3%), a wider cell (where the site was the same) by 0.006 eV (0.4%), and more held layers by 0.03 eV (1.6%), where the percentages are of those energies' mean size.", "series": ["Thermal ALD on TiSi(210) with SiHCl3 and then H2, in which the metal's precursor changes", "Thermal ALD on TiSi(210) from Ti(C6H6)2, in which the co-reactant changes", "Thermal ALD from Ti(C6H6)2 and SiHCl3 and then H2, in which the film or its face changes"], "conditions": "Ti(C6H6)2 at 10 Pa for 2 s, then SiHCl3 at 100 Pa for 10 s, then H2 at 100 Pa for 10 s, each followed by 5 s in vacuum.", "method": {"slab": "The slab was cut from the crystal at rev-vdW-DF2's lattice (a = 6.520, b = 3.632, c = 4.994 Å), and is 8.2 Å thick, with its lowest 56% of atoms held and Si outermost. In rev-vdW-DF2 it had the lowest surface energy of 38 endings of 9 low-index faces that aren't polar, each in its smallest cell, at chemical potentials midway between those of the film's equilibria with its two neighbouring solids.", "dft": "Plane-wave PAW DFT in our DFT code. Each adsorbed fragment and each step was calculated alone on a slab about 11 to 14 Å wide. Learned potentials proposed poses and paths, and rev-vdW-DF2 gave the structures and the adsorbates' harmonic vibrations. r²SCAN+rVV10, optB88-vdW and RPBE are single points on those. optB88-vdW is close kin to rev-vdW-DF2, so their agreement shows little. RPBE has no dispersion, and can leave a molecule unbound on those structures, which acts as a false barrier to its landing, so its kinetics means little for bulky precursors.", "network": "The steps were listed by rule: the loss of each ligand, the scissions of small fragments, chosen transfers of H and of ligands, and the ways to volatile products. A step outside that list may be faster. A metal complex or silane that any of our cycles doses is taken only in the pose in which it lands, even where a step makes it on the face. Some have a form that is lower by 0.2 to about 2 eV, so such a step can be far too slow. A larger ligand breaks down only by the one or two routes that a rough search with the learned potential PET-MAD found easiest, and takes H in one order. That choice matters: for one Ru precursor, adding other cycles' carbon fragments cut the growth 7 to 600 times, and the precursor's own deposition thousands of times.", "rates": "Harmonic transition-state theory, on the adsorbates' own modes less a saddle's lowest, with those under 50 cm⁻¹ raised to that, and ideal gases with their full entropy. There's no tunnelling, and equivalent paths count once. Diffusion and a molecule's landing in its adsorbed state are assumed to have no barrier. An atom joins or leaves a solid, with no barrier, as a bare adatom. On a flat face a lone one usually lies well above the solid, so the last ligand may leave more easily at a real step or island. A metal atom can also do so with one of the face's O, as at a kink, and in a further run with one halogen. Either can give etching, which may or may not be real. Where DFT's layers of a compound film's own elements, or of Al or Zn, gather into islands, atoms also pass straight between those and the solids, which can speed etching as well as growth, though a step's values are a lone adatom's. Other atoms first have to leave theirs.", "simulation": "Our own mean-field rate equations, with 15 sites a nm² and nothing fitted to measurements, ran from the clean face for up to 100 cycles. Residues can go on building up for thousands, so even a growth that isn't marked as still changing may later fall, or stop. By-products never return, one with a metal, Si or B but no C or H leaves no faster than its vapour pressure in that functional allows (where it isn't also a reactant, and the calculated solids and 100 Pa of O2 can make it up; RPBE's is often many powers of ten above the others', and can give false etching), and the face keeps its structure. In a cycle, residues stay on top and block the face, and a solid that their chemical potentials favour is only noted. The precursor was also run by itself, on the steps that all its cycles on this face share, and once more with its metal's carbides, nitrides, oxides and phosphides free to grow and one atomic layer of the film within reach. Any carbon of its own can also become graphite, with no barrier, in a third such run, and in no other. In those three its own O, and its N except on a nitride, are crowded as its other fragments are. No other solid has a surface of its own, so the model can miss the growth of an oxide that ends a real window. The cycles ended sooner only where they repeated exactly, or were very slow to integrate. Any others are marked as still changing if their deposit varied by over 5% plus 0.005 atoms a nm² in the last 30, unless they swing. A swing's mean can depend on the time steps. The metal and each calculated compound of the film's two elements can grow, with no barrier to nucleation or to mixing, though a bare metal atom reaches a compound only through its pure solid, and one atomic layer of the earlier film can react in each cycle, or in the whole of a reactant's run by itself. Many windows rest on that depth. Si or B that nothing takes up stays adsorbed, so its dose limits itself by assumption. Bare foreign adatoms that are under 1e-20 a site name no solid, unless the face also holds islands of them, or bare carbon chains.", "crowding": "A fragment's binding weakens as in DFT's layers of it, or of one with the same two or more atoms other than H, and steeply beyond the densest, which a small cell can make too sharp for a large ligand. Any other, and NH3, is raised by the layer's spreading pressure times its van der Waals footprint, and if it's volatile by at most its binding. Any attraction in DFT's layers is left out, unless single atoms gather into islands. A gas with a calculated vapour pressure counts as volatile above 1e-4 Pa, a sharp switch that can itself start or stop the growth. Only this cycle's own layers lend their curves, so another cycle on this face may crowd the same fragment differently. A molecule that may lie on top of the layer takes almost no room, so one that evaporates slowly can pile up past a layer. A metal complex's saddle is raised as its reactants are, and any other by the mean of its two sides. There are no hydrogen bonds between unlike species, so NH3 and H2O are hindered too much. In 5678 of our rev-vdW-DF2 calculations of a fragment or a saddle in a layer of another, made after this rule was chosen, the mean rise was 0.52 eV, and 0.80 eV by this rule, whose mean error was 0.50 eV (77% of the rises' mean size). 40% of those layers were of O, CO, Cl or F, and 75% on pure metals. A full layer can jam, since a step's products need their whole size in it, which can give a false lack of growth. Growth can be very sensitive to those sizes: making one residue 7% smaller cut one cycle's a hundredfold, and giving fragments that differ only in H their own sizes, in place of one, moved some onsets by over 200 K, in several functionals alike. The model also assumes that H crowds only H, that bare metal atoms crowd only each other, that a co-reactant's own O, N, halogen, Si, B, Al or Zn species crowd only each other (but for O beside a halide or oxide precursor), and that all the rest crowd each other. In DFT's layers those groups do crowd each other. The assumption stands in for a real layer's defects and for reactions on top of it, so the groups' amounts can add up to more than a real face holds. One further run has a single group. Where a layer was calculated in two cells, and its lone fragment binds more strongly in the wider one than in the narrower, that gain is left out, as is any smaller repulsion."}, "checks_against_measurements": ["This model missed our pass mark against published processes (70% of each outcome right, and temperatures within 50 K, better than guessing their median and 75% in order). So did an earlier version, whose cases guided its changes. It ran at its own doses, on flat faces, and is fitted to no case, but wasn't built blind to any. Growth counted, self-limited or not, at any temperature that the paper tried, unless one foreign solid stayed favoured. The figures are rev-vdW-DF2's. Its new cases are too few for a pass. Of 6 processes that grew the metal, it grew it in 3, but all of those are just old cases with one more dose. In 6 that grew an oxide or a nitride, it grew no metal, but nothing else either. For 7 precursors, its temperatures of decomposition were a mean 219 K from the published ones (42% of the absolute temperature; +162 K with its sign), or 120 K (23%; +40 K) if their carbon can become graphite, against 85 K for guessing their median. Many of the published ones are only upper bounds, and one is disputed. On the old cases, which are no test of the changes, it grew the metal in 19 of the 24 that did (RPBE in 4, and rev-vdW-DF2 in 2 if every adsorbate crowds every other), and wrongly in 3 of the 11 that didn't. It was off by 78 K (16%; +58 K) in 18 lowest reported temperatures of growth, against 47 K for guessing, and by 267 K (50%; +255 K) in 8 of decomposition, or 126 K (24%; +37 K) with graphite, against 86 K. Temperatures outside 50 to 650 °C count as those ends, and without graphite 9 of the 15 precursors didn't decompose below 650 °C. Most of the processes that grew the metal burn the ligands of Ru, Rh or Ir, and none confirms the model's growth from a chloride, or of a silicide or an aluminide.", "The model also missed our pass mark on published processes for Co, Cu, Ni, Pt, W and four nitrides, with no silicide or aluminide among them. They were listed beforehand, but the model was then changed after runs on closely related cycles, and a few weren't calculated. In rev-vdW-DF2 it grew the metal in 13 of 15 that did (7 if every adsorbate crowds every other, and 4 in RPBE), though two of those were only a Cu precursor's own decomposition. The count stayed at 13 until more of nitrogen's steps were added, which made it 14, but that came after these results had been seen, so the gain is no test. It grew the metal in just 2 of 12 more that had been set aside as poorer tests. It grew a conducting nitride in 2 of 10 that did, and only from 450 °C. Of 28 that gave an oxide, another nitride or nothing, it wrongly grew the conductor in 11 (4 with that crowding), and nothing in 14. With O₂ or O₃ as the only co-reactant, all 12 processes of Co, Cu, Ni and W really gave oxides, but it gave the metal in 7. It was off by a mean 122 K (23% of the absolute temperature; +89 K with its sign) in 11 lowest reported temperatures of growth, most of all on the nitrides, against 79 K for guessing their median. In 11 temperatures of decomposition, many only bounds and none on Cu or Ni, it was off by 264 K (51%; +264 K), or 135 K (26%; +84 K) with graphite, against 66 K. Those figures count as 650 °C the 2 that didn't grow below that, and the 7 that didn't decompose (1 with graphite).", "Against the tabulated enthalpies of 26 whole reactions of 12 precursors (halides, carbonyls and RuO₄), for each molecule of precursor, the mean absolute error was 1.57 eV (47% of the mean size) in rev-vdW-DF2, 1.59 (47%) in r²SCAN+rVV10, 1.94 (57%) in optB88-vdW and 1.76 (52%) in RPBE. Every one was too far uphill in every method, so the methods' spread doesn't show this error. VASP repeated three of them in all but RPBE, and was a further 0.05 to 0.36 eV uphill (2% to 13% of the error). In rev-vdW-DF2, 93 differences between them of over 0.3 eV (5.1 on average) were 15% off, and 95% had the right sign. So rev-vdW-DF2 missed our pass mark (0.5 eV and 15%). For 3 that burn two precursors' ligands, the mean absolute error was 5.53 eV (8.9% of the mean size) in rev-vdW-DF2, 4.46 (7.1%) in r²SCAN+rVV10, 5.67 (9.1%) in optB88-vdW and 4.88 (7.8%) in RPBE. So rev-vdW-DF2 missed our pass mark (the same).", "Against 15 barriers of small molecules on Ru, Rh, Ir and NiAl, derived from measurements (three are those of functionals that match molecular beams, one of them RPBE), the mean absolute error was 0.41 eV (46% of the mean size) in rev-vdW-DF2, 0.50 (55%) in r²SCAN+rVV10, 0.35 (39%) in optB88-vdW and 0.16 (18%) in RPBE. On average rev-vdW-DF2 put the 7 from the gas 0.56 eV (77%) too low, the 5 splittings on the surface 0.29 eV (31%) too low and the 3 recombinations 0.28 eV (22%) too high. In rev-vdW-DF2, 29 differences between them of over 0.2 eV (0.87 on average) were 58% off, and 86% had the right sign. So rev-vdW-DF2 missed our pass mark (0.2 eV and 25%, with differences under 50% off and 85% right in sign). RPBE met it. Trends between faces are barely tested. No measured case had a halogen, a precursor or a large ligand, or was on Mo or a silicide.", "Against 9 binding energies of H, O and small molecules on Ru, Rh and Ir, derived from measurements, the mean absolute error was 0.33 eV (29% of the mean size) in rev-vdW-DF2, 0.49 (43%) in r²SCAN+rVV10, 0.33 (29%) in optB88-vdW and 0.29 (25%) in RPBE. In rev-vdW-DF2, all of them were too strong. RPBE's error is mostly that of NH₃ and two alkanes, which it binds too weakly or not at all. In rev-vdW-DF2, 7 differences between them of over 0.2 eV (0.61 on average) were 25% off, and 100% had the right sign. So rev-vdW-DF2 missed our pass mark (0.2 eV and 25%, with differences under 50% off and 85% right in sign). Trends between faces are barely tested. No measured case had a halogen, a precursor or a large ligand, or was on Mo or a compound."], "this_network": {"fragments": 75, "steps": {"with a saddle": 89, "with no saddle on their lowest proposed path": 1, "with an estimated top": 2, "dropped, since a fragment of theirs falls apart by itself": 1}, "layers": 13}, "how_steps_are_given": "Each functional's list is the reaction energy and the barrier (electronic, in eV), and log10 of the rate constant per second at 200, 300 and 400 °C. All are for the bare face, and count from reactants that lie apart, so crowding changes them. A rate is the constant times each reactant's coverage, and a landing's is for one site at its dose's pressure. The bonds and the prefactor are rev-vdW-DF2's, and the prefactor goes with the electronic barrier at 300 °C. The lists of fastest steps rank only scissions, chosen transfers and desorption, and not additions or most other reverse steps, which may be faster.", "cycle": {"simulation": "rev-vdW-DF2's at 400 °C", "outcome": "etching, with solid TiC favoured", "route": "A closed route for one unit of film, which doesn't run at any useful rate. It's pieced together from the commonest steps in any of that simulation's cycles, with a preference for taking up a co-reactant and for ordinary by-products. On balance this route takes up no H2.", "net": {"reaction": "Ti(C6H6)2(g) + 2 SiHCl3(g) → TiSi(s) + 2 C6H6(g) + SiCl4(g) + 2 HCl(g)", "electronic energy, and free energy at 200, 300 and 400 °C with each gas at 1 bar, in eV": {"rev-vdW-DF2": [0.04, -1.12, -1.35, -1.59], "r²SCAN+rVV10": [0.14, -1.01, -1.25, -1.49], "optB88-vdW": [0.19, -0.97, -1.21, -1.44], "RPBE": [-0.4, -1.56, -1.8, -2.03]}, "agreement": "The functionals agree on the sign at 300 °C, where they differ by up to 0.59 eV, or 42% of its mean size.", "by_other_methods": {"about": "Enthalpy at 298 K, partly from measurement. The gases and the solid's free atoms are in each method, in Gaussians, with rev-vdW-DF2's vibrations. The atoms condense by their elements' measured enthalpies of sublimation (CRC Handbook, 2000), and a compound forms from its elements in rev-vdW-DF2. It has no spin–orbit coupling, whose lowering of a heavy atom would put deposition further downhill. No rate or simulation uses it. Against the tabulated enthalpies of 12 reductions of gaseous halides and oxides by H₂, the mean absolute error was 0.46 eV (20% of the mean size) in ωB97M-V, 0.55 (23%) in ωB97M(2) and 0.35 (15%) in CCSD(T). So ωB97M-V missed our pass mark (0.5 eV and 15%). On the 26 reactions by which the slabs' methods were checked, the mean absolute error was 0.72 eV (21% of the mean size) in ωB97M-V, 0.85 (25%) in ωB97M(2) and 0.32 (9.4%) in CCSD(T). On the 3 that burn ligands, the mean absolute error was 1.68 eV (2.7% of the mean size) in ωB97M-V, 1.68 (2.7%) in ωB97M(2) and 0.32 (2.1%) in CCSD(T) (on the 1 that gave a value). No scored case had Rh or Ir.", "enthalpy_at_25_°C_eV": {"CCSD(T)": 0.02, "ωB97M-V": -0.85, "ωB97M(2)": -0.12}}}, "doses": [{"dose": "Ti(C6H6)2", "sum": "Ti(C6H6)2(g) → Ti(cyclo[CCHCHCHCHCH])* + CCHCHCHCC* + 2 H2(g)", "steps": [{"step": "Ti(C6H6)2(g) → Ti(C6H6)2*", "rev-vdW-DF2": [-1.03, 0.0, 3.8, 3.7, 3.7], "r²SCAN+rVV10": [-1.09, 0.0, 3.8, 3.7, 3.7], "optB88-vdW": [-1.11, 0.0, 3.8, 3.7, 3.7], "RPBE": [0.09, 0.09, -1.6, -1.2, -0.8]}, {"step": "Ti(C6H6)2* → Ti(cyclo[CCHCHCHCHCH])(C6H6)* + H*", "rev-vdW-DF2": [-0.67, 0.26, 10.1, 10.3, 10.4], "r²SCAN+rVV10": [-0.58, 0.38, 8.8, 9.3, 9.6], "optB88-vdW": [-0.49, 0.39, 8.6, 9.1, 9.4], "RPBE": [0.49, 1.09, 1.2, 3.0, 4.2], "bonds_at_the_saddle": "C–H 1.46 Å", "log10_prefactor": 12.6}, {"step": "Ti(cyclo[CCHCHCHCHCH])(C6H6)* → Ti(C6H6)* + cyclo[CCHCHCHCHCH]*", "rev-vdW-DF2": [0.04, 0.35, 8.5, 9.2, 9.6], "r²SCAN+rVV10": [-0.05, 0.35, 8.5, 9.1, 9.6], "optB88-vdW": [-0.07, 0.32, 8.7, 9.4, 9.8], "RPBE": [-0.43, 0.31, 8.8, 9.5, 9.9], "bonds_at_the_saddle": "Ti–C 3.23 Å", "log10_prefactor": 12.2}, {"step": "Ti(C6H6)* → Ti(cyclo[CCHCHCHCHCH])* + H*", "rev-vdW-DF2": [-0.08, 1.06, 2.8, 4.5, 5.7], "r²SCAN+rVV10": [-0.05, 1.14, 1.9, 3.8, 5.2], "optB88-vdW": [0.06, 1.11, 2.3, 4.1, 5.4], "RPBE": [0.33, 1.15, 1.8, 3.7, 5.1], "bonds_at_the_saddle": "C–H 1.71 Å", "log10_prefactor": 13.8}, {"step": "cyclo[CCHCHCHCHCH]* → cyclo[CCCHCHCHCH]* + H*", "rev-vdW-DF2": [0.36, 0.97, 4.4, 6.0, 7.1], "r²SCAN+rVV10": [0.41, 1.06, 3.4, 5.1, 6.4], "optB88-vdW": [0.44, 1.01, 4.0, 5.6, 6.7], "RPBE": [0.45, 0.95, 4.6, 6.1, 7.2], "bonds_at_the_saddle": "C–H 1.68 Å", "log10_prefactor": 14.4}, {"step": "cyclo[CCCHCHCHCH]* → CCHCHCHCHC*", "rev-vdW-DF2": [-0.08, 1.04, 2.7, 4.5, 5.8], "r²SCAN+rVV10": [-0.1, 1.18, 1.2, 3.3, 4.8], "optB88-vdW": [-0.04, 1.09, 2.2, 4.1, 5.4], "RPBE": [0.34, 1.28, 0.1, 2.4, 4.0], "bonds_at_the_saddle": "C–C 1.90 Å", "log10_prefactor": 13.6}, {"step": "CCHCHCHCHC* → CCHCHCHCC* + H*", "rev-vdW-DF2": [0.48, 1.33, 0.8, 3.0, 4.6], "r²SCAN+rVV10": [0.55, 1.43, -0.2, 2.2, 3.9], "optB88-vdW": [0.51, 1.41, 0.0, 2.3, 4.0], "RPBE": [0.61, 1.41, 0.0, 2.3, 4.0], "bonds_at_the_saddle": "C–H 1.63 Å", "log10_prefactor": 14.7}, {"step": "2 H* → H2*", "times": "2", "rev-vdW-DF2": [0.11, 0.74, 6.3, 7.6, 8.5], "r²SCAN+rVV10": [0.14, 0.79, 5.8, 7.2, 8.2], "optB88-vdW": [0.07, 0.74, 6.3, 7.6, 8.6], "RPBE": [-0.01, 0.69, 6.8, 8.0, 8.9], "bonds_at_the_saddle": "H–H 1.36 Å", "log10_prefactor": 14.1}, {"step": "H2* → H2(g)", "times": "2", "rev-vdW-DF2": [0.38, 0.38, 11.3, 11.9, 12.2], "r²SCAN+rVV10": [0.42, 0.42, 10.9, 11.5, 12.0], "optB88-vdW": [0.36, 0.36, 11.6, 12.1, 12.4], "RPBE": [0.17, 0.17, 13.0, 13.1, 13.1], "log10_prefactor": 15.2}]}, {"dose": "SiHCl3", "sum": "Ti5Si4(s) + 2 SiHCl3(g) → 5 TiSi(s) + SiCl4(g) + 2 HCl(g)", "steps": [{"step": "SiHCl3(g) → SiHCl3*", "times": "2", "rev-vdW-DF2": [-1.45, 0.0, 4.8, 4.8, 4.8], "r²SCAN+rVV10": [-1.39, 0.0, 4.8, 4.8, 4.8], "optB88-vdW": [-1.4, 0.0, 4.8, 4.8, 4.8], "RPBE": [-0.21, 0.0, 2.9, 2.7, 2.5]}, {"step": "SiHCl3* → SiCl3* + H*", "times": "2", "rev-vdW-DF2": [-0.38, 0.02, 12.9, 12.9, 12.9], "r²SCAN+rVV10": [-0.33, 0.03, 12.9, 12.9, 12.9], "optB88-vdW": [-0.41, 0.02, 12.9, 12.9, 12.9], "RPBE": [-0.35, 0.03, 12.8, 12.8, 12.8], "bonds_at_the_saddle": "Si–H 1.83 Å", "log10_prefactor": 13.1}, {"step": "SiCl3* → SiCl2* + Cl*", "rev-vdW-DF2": [-0.13, 0.12, 11.6, 11.8, 12.0], "r²SCAN+rVV10": [-0.04, 0.17, 11.1, 11.4, 11.6], "optB88-vdW": [-0.14, 0.1, 11.8, 12.0, 12.1], "RPBE": [-0.04, 0.12, 11.6, 11.8, 12.0], "bonds_at_the_saddle": "Si–Cl 2.85 Å", "log10_prefactor": 12.9}, {"step": "SiCl2* → SiCl* + Cl*", "rev-vdW-DF2": [0.0, 0.14, 11.4, 11.7, 11.8], "r²SCAN+rVV10": [0.02, 0.24, 10.4, 10.8, 11.1], "optB88-vdW": [-0.06, 0.11, 11.8, 12.0, 12.1], "RPBE": [-0.08, 0.17, 11.1, 11.4, 11.6], "bonds_at_the_saddle": "Cl–Si 2.88 Å", "log10_prefactor": 12.9}, {"step": "SiCl* → Cl* + Si*", "rev-vdW-DF2": [-0.25, 0.12, 11.6, 11.8, 12.0], "r²SCAN+rVV10": [-0.33, 0.16, 11.2, 11.5, 11.7], "optB88-vdW": [-0.25, 0.14, 11.4, 11.7, 11.8], "RPBE": [-0.32, 0.16, 11.2, 11.5, 11.7], "bonds_at_the_saddle": "Si–Cl 2.63 Å", "log10_prefactor": 12.9}, {"step": "SiCl3* + Cl* → SiCl4*", "rev-vdW-DF2": [1.75, 2.09, -10.0, -6.1, -3.4], "r²SCAN+rVV10": [1.56, 1.98, -8.8, -5.1, -2.5], "optB88-vdW": [1.73, 2.08, -9.9, -6.0, -3.3], "RPBE": [1.22, 1.74, -6.2, -3.0, -0.7], "bonds_at_the_saddle": "Cl–Si 2.11 Å", "log10_prefactor": 12.3}, {"step": "SiCl4* → SiCl4(g)", "rev-vdW-DF2": [0.57, 0.57, 10.4, 11.2, 11.8], "r²SCAN+rVV10": [0.58, 0.58, 10.2, 11.1, 11.7], "optB88-vdW": [0.66, 0.66, 9.4, 10.4, 11.1], "RPBE": [-0.23, 0.0, 13.0, 13.1, 13.1], "log10_prefactor": 16.2}, {"step": "Ti5Si4(s) + Si* → 5 TiSi(s)", "reaction_energy_eV": {"rev-vdW-DF2": -0.77, "r²SCAN+rVV10": -0.93, "optB88-vdW": -0.72, "RPBE": -0.78}}, {"step": "Cl* + H* → HCl*", "times": "2", "rev-vdW-DF2": [1.24, 1.25, 0.2, 2.6, 4.3], "r²SCAN+rVV10": [1.26, 1.26, 0.0, 2.5, 4.2], "optB88-vdW": [1.28, 1.29, -0.3, 2.2, 4.0], "RPBE": [1.12, 1.13, 1.5, 3.7, 5.2], "bonds_at_the_saddle": "Cl–H 1.31 Å", "log10_prefactor": 13.6}, {"step": "HCl* → HCl(g)", "times": "2", "rev-vdW-DF2": [0.47, 0.47, 9.9, 10.6, 11.1], "r²SCAN+rVV10": [0.51, 0.51, 9.5, 10.3, 10.8], "optB88-vdW": [0.49, 0.49, 9.7, 10.5, 11.0], "RPBE": [0.07, 0.07, 13.0, 13.1, 13.1], "log10_prefactor": 14.8}]}, {"dose": "H2", "sum": "4 TiSi(s) + Ti(cyclo[CCHCHCHCHCH])* + CCHCHCHCC* + 2 H2(g) → Ti5Si4(s) + 2 C6H6(g)", "steps": [{"step": "H2(g) → H2*", "times": "2", "rev-vdW-DF2": [-0.38, 0.0, 5.8, 5.7, 5.7], "r²SCAN+rVV10": [-0.42, 0.0, 5.8, 5.7, 5.7], "optB88-vdW": [-0.36, 0.0, 5.8, 5.7, 5.7], "RPBE": [-0.17, 0.0, 5.1, 5.0, 5.0]}, {"step": "H2* → 2 H*", "times": "2", "rev-vdW-DF2": [-0.11, 0.64, 7.4, 8.4, 9.1], "r²SCAN+rVV10": [-0.14, 0.65, 7.3, 8.3, 9.0], "optB88-vdW": [-0.07, 0.67, 7.1, 8.1, 8.8], "RPBE": [0.01, 0.71, 6.7, 7.8, 8.6], "bonds_at_the_saddle": "H–H 1.36 Å", "log10_prefactor": 14.0}, {"step": "Ti(cyclo[CCHCHCHCHCH])* + H* → Ti(C6H6)*", "rev-vdW-DF2": [0.08, 1.14, 1.1, 3.2, 4.8], "r²SCAN+rVV10": [0.05, 1.19, 0.5, 2.8, 4.4], "optB88-vdW": [-0.06, 1.05, 2.0, 4.0, 5.5], "RPBE": [-0.33, 0.82, 4.5, 6.1, 7.2], "bonds_at_the_saddle": "C–H 1.71 Å", "log10_prefactor": 13.2}, {"step": "Ti(C6H6)* → Ti* + C6H6*", "note": "Its lowest proposed path had no saddle. Any further barrier is the height of a pose on that path over the lowest one.", "rev-vdW-DF2": [1.74, 1.77, -4.4, -1.0, 1.5], "r²SCAN+rVV10": [1.7, 1.74, -4.1, -0.7, 1.7], "optB88-vdW": [1.61, 1.64, -3.0, 0.2, 2.5], "RPBE": [1.5, 1.52, -1.8, 1.2, 3.3], "log10_prefactor": 14.6}, {"step": "CCHCHCHCC* + H* → CCHCHCHCHC*", "rev-vdW-DF2": [-0.48, 0.86, 4.6, 6.2, 7.2], "r²SCAN+rVV10": [-0.55, 0.88, 4.4, 6.0, 7.1], "optB88-vdW": [-0.51, 0.9, 4.1, 5.8, 6.9], "RPBE": [-0.61, 0.8, 5.2, 6.7, 7.7], "bonds_at_the_saddle": "C–H 1.63 Å", "log10_prefactor": 13.7}, {"step": "CCHCHCHCHC* → cyclo[CCCHCHCHCH]*", "rev-vdW-DF2": [0.08, 1.12, 2.1, 4.2, 5.6], "r²SCAN+rVV10": [0.1, 1.28, 0.4, 2.8, 4.4], "optB88-vdW": [0.04, 1.13, 2.0, 4.1, 5.6], "RPBE": [-0.34, 0.95, 4.0, 5.7, 6.9], "bonds_at_the_saddle": "C–C 1.90 Å", "log10_prefactor": 14.0}, {"step": "cyclo[CCCHCHCHCH]* + H* → cyclo[CCHCHCHCHCH]*", "rev-vdW-DF2": [-0.36, 0.6, 6.8, 8.0, 8.7], "r²SCAN+rVV10": [-0.41, 0.65, 6.3, 7.6, 8.4], "optB88-vdW": [-0.44, 0.57, 7.2, 8.3, 9.0], "RPBE": [-0.45, 0.5, 8.0, 8.9, 9.5], "bonds_at_the_saddle": "C–H 1.68 Å", "log10_prefactor": 13.3}, {"step": "cyclo[CCHCHCHCHCH]* + H* → C6H6*", "rev-vdW-DF2": [-0.13, 1.06, 3.0, 5.0, 6.4], "r²SCAN+rVV10": [-0.13, 1.11, 2.4, 4.5, 6.0], "optB88-vdW": [-0.23, 1.01, 3.5, 5.4, 6.7], "RPBE": [-0.58, 0.54, 8.5, 9.5, 10.2], "bonds_at_the_saddle": "C–H 1.72 Å", "log10_prefactor": 14.3}, {"step": "C6H6* → C6H6(g)", "times": "2", "rev-vdW-DF2": [0.65, 0.65, 9.1, 10.1, 10.8], "r²SCAN+rVV10": [0.69, 0.69, 8.6, 9.7, 10.4], "optB88-vdW": [0.73, 0.73, 8.2, 9.4, 10.1], "RPBE": [-0.22, 0.0, 13.0, 13.1, 13.1], "log10_prefactor": 15.7}, {"step": "Ti* → Ti(s)", "reaction_energy_eV": {"rev-vdW-DF2": -1.12, "r²SCAN+rVV10": -0.99, "optB88-vdW": -1.12, "RPBE": -1.08}}, {"step": "5 TiSi(s) → Ti5Si4(s) + Si*", "times": "4/5", "reaction_energy_eV": {"rev-vdW-DF2": 0.77, "r²SCAN+rVV10": 0.93, "optB88-vdW": 0.72, "RPBE": 0.78}}, {"step": "5/4 Ti(s) + Si* → 1/4 Ti5Si4(s)", "times": "4/5", "reaction_energy_eV": {"rev-vdW-DF2": -2.01, "r²SCAN+rVV10": -2.22, "optB88-vdW": -1.98, "RPBE": -2.0}}]}]}, "competing_reactions": {"fastest_steps_of_each_reactant_and_ligand": {"Ti(C6H6)2*": [{"step": "Ti(C6H6)2* → Ti(cyclo[CCHCHCHCHCH])(C6H6)* + H*", "values": "as above"}, {"step": "Ti(C6H6)2* → Ti(C6H6)2(g)", "rev-vdW-DF2": [1.03, 1.03, 6.4, 8.1, 9.3], "r²SCAN+rVV10": [1.09, 1.09, 5.7, 7.5, 8.8], "optB88-vdW": [1.11, 1.11, 5.5, 7.4, 8.7], "RPBE": [-0.09, 0.0, 13.0, 13.1, 13.1], "log10_prefactor": 17.1}, {"step": "Ti(C6H6)2* → Ti(C6H6)* + C6H6*", "note": "Its top is the highest of several saddles.", "rev-vdW-DF2": [-0.76, 0.58, 6.1, 7.2, 7.9], "r²SCAN+rVV10": [-0.77, 0.6, 6.0, 7.0, 7.8], "optB88-vdW": [-0.79, 0.55, 6.5, 7.5, 8.1], "RPBE": [-0.53, 1.05, 1.2, 3.1, 4.4], "bonds_at_the_saddle": "Ti–C 2.35 Å", "log10_prefactor": 12.3}], "SiHCl3*": [{"step": "SiHCl3* → SiCl3* + H*", "values": "as above"}, {"step": "SiHCl3* → SiHCl2* + Cl*", "rev-vdW-DF2": [-0.63, 0.2, 10.3, 10.7, 11.0], "r²SCAN+rVV10": [-0.57, 0.29, 9.4, 10.0, 10.4], "optB88-vdW": [-0.73, 0.16, 10.8, 11.1, 11.3], "RPBE": [-0.63, 0.2, 10.3, 10.7, 11.0], "bonds_at_the_saddle": "Si–Cl 2.98 Å", "log10_prefactor": 12.5}, {"step": "SiHCl3* → SiHCl3(g)", "rev-vdW-DF2": [1.45, 1.45, 1.7, 4.3, 6.1], "r²SCAN+rVV10": [1.39, 1.39, 2.4, 4.8, 6.5], "optB88-vdW": [1.4, 1.4, 2.3, 4.8, 6.5], "RPBE": [0.21, 0.21, 13.0, 13.1, 13.1], "log10_prefactor": 17.1}], "H2*": [{"step": "H2* → H2(g)", "values": "as above"}, {"step": "H2* → 2 H*", "values": "as above"}], "C6H6*": [{"step": "C6H6* → C6H6(g)", "values": "as above"}, {"step": "C6H6* → cyclo[CCHCHCHCHCH]* + H*", "rev-vdW-DF2": [0.13, 1.19, 1.9, 3.8, 5.2], "r²SCAN+rVV10": [0.13, 1.24, 1.4, 3.4, 4.8], "optB88-vdW": [0.23, 1.24, 1.4, 3.4, 4.8], "RPBE": [0.58, 1.13, 2.6, 4.4, 5.7], "bonds_at_the_saddle": "C–H 1.72 Å", "log10_prefactor": 14.3}]}, "the_precursor_alone": {"about": "One dose and purge of the precursor on the clean face at 400 °C, in rev-vdW-DF2's simulation.", "gases_given_off_less_taken_up_per_nm2": {"H2(g)": 3.9, "Ti(C6H6)2(g)": -1.7, "C2H2(g)": 0.026, "C6H6(g)": 0.025}, "left_on_each_nm2": {"Ti(cyclo[CCHCHCHCHCH])*": 1.7, "CCHCHCHCC*": 1.3, "CCC*": 0.71, "Si*": 0.31}, "one_of_its_routes": "Ti(C6H6)2(g) → Ti(cyclo[CCHCHCHCHCH])* + CCHCHCHCC* + 2 H2(g)", "steps": [{"step": "Ti(C6H6)2(g) → Ti(C6H6)2*", "values": "as above"}, {"step": "Ti(C6H6)2* → Ti(cyclo[CCHCHCHCHCH])(C6H6)* + H*", "values": "as above"}, {"step": "Ti(cyclo[CCHCHCHCHCH])(C6H6)* → Ti(C6H6)* + cyclo[CCHCHCHCHCH]*", "values": "as above"}, {"step": "Ti(C6H6)* → Ti(cyclo[CCHCHCHCHCH])* + H*", "values": "as above"}, {"step": "cyclo[CCHCHCHCHCH]* → cyclo[CCCHCHCHCH]* + H*", "values": "as above"}, {"step": "cyclo[CCCHCHCHCH]* → CCHCHCHCHC*", "values": "as above"}, {"step": "CCHCHCHCHC* → CCHCHCHCC* + H*", "values": "as above"}, {"step": "2 H* → H2*", "times": "2", "values": "as above"}, {"step": "H2* → H2(g)", "times": "2", "values": "as above"}]}, "by_thermodynamics": {"about": "Each reactant's most favourable overall reaction by itself or with the film, whatever its rate, among the calculated solids and this network's gases, by rev-vdW-DF2's free energy at 300 °C.", "Ti(C6H6)2": {"reaction": "22 TiSi(s) + Ti(C6H6)2(g) → 11 TiSi2(s) + 12 TiC(s) + 6 H2(g)", "electronic energy, and free energy at 200, 300 and 400 °C with each gas at 1 bar, in eV": {"rev-vdW-DF2": [-7.41, -11.7, -12.28, -12.86], "r²SCAN+rVV10": [-7.01, -11.31, -11.89, -12.47], "optB88-vdW": [-7.1, -11.39, -11.97, -12.55], "RPBE": [-2.75, -7.04, -7.62, -8.2]}, "agreement": "The functionals agree on the sign at 300 °C, where they differ by up to 4.66 eV, or 43% of its mean size."}, "SiHCl3": {"reaction": "5/2 TiSi(s) + SiHCl3(g) → 7/4 TiSi2(s) + 3/4 TiCl4(g) + 1/2 H2(g)", "electronic energy, and free energy at 200, 300 and 400 °C with each gas at 1 bar, in eV": {"rev-vdW-DF2": [-0.43, -0.62, -0.66, -0.69], "r²SCAN+rVV10": [-0.23, -0.43, -0.46, -0.5], "optB88-vdW": [-0.29, -0.48, -0.52, -0.55], "RPBE": [-0.38, -0.57, -0.61, -0.64]}, "agreement": "The functionals agree on the sign at 300 °C, where they differ by up to 0.20 eV, or 36% of its mean size."}, "H2": "none"}, "decomposition_in_the_gas": {"method": "Single points in Gaussian bases in our DFT code, on PBE0-D3(BJ) structures, for the single steps that a search with the learned potential OrbMol-v2 found likeliest. Saddles have transition-state theory's rates, and bonds that break without one a ceiling, from rejoining at every collision. The rates are for 10 Pa of the vapour in 100 Pa of N2, and are forward ones alone, so less is lost where the products rejoin. Surfaces, chains and routes of several steps aren't counted, and can be far faster. Against 5 measured rates of silanes' and aluminium alkyls' eliminations at high pressure, the rates were off by a mean factor of 18.1 in ωB97M-V, 19.8 in PBE0-D3(BJ) and 86.0 in r²SCAN-D4. As free-energy barriers, in ωB97M-V, 8 differences between them of over 0.2 eV (0.68 on average) were 29% off, and 100% had the right sign. So ωB97M-V missed our pass mark (tenfold, with differences under 50% off and 85% right in sign). No transition metal's rate was checked, nor the slowing at low pressure. These rates aren't in the simulation.", "Ti(C6H6)2": {"fastest_at_400_°C": "Ti(C6H6)2 → Ti(C6H6) + C6H6", "doubts": ["Some of these results are doubtful; see the notes after them."], "log10 of a ceiling on the calculated channels' forward rate per second at 200, 300 and 400 °C": {"ωB97M-V": [-10.7, -5.3, -1.5], "PBE0-D3(BJ)": [-13.1, -7.3, -3.2], "r²SCAN-D4": [-14.2, -8.2, -4.0], "ωB97M(2)": [-18.5, -11.7, -7.0], "CCSD(T)": [-18.9, -12.1, -7.3]}, "notes_on_the_results": {"doubts": ["The fastest channel, Ti(C6H6)2 → Ti(C6H6) + C6H6, needs a change of spin, so its real rate may be lower by many powers of ten.", "ωB97M-V's energy of Ti(C6H6)2 → Ti(C6H6) + C6H6 is 75 kJ/mol below CCSD(T)'s 360 (both electronic), so the main value is unsure.", "The energy of Ti(C6H6)2 → Ti(C6H6) + C6H6 by ωB97M(2) lies 39 kJ/mol outside the other functionals' 286 to 318 (all electronic). Either side may be wrong."]}}, "SiHCl3": {"fastest_at_400_°C": "SiHCl3 → SiCl2 + HCl", "log10 of the calculated channels' forward rate per second at 200, 300 and 400 °C": {"ωB97M-V": [-18.0, -12.5, -8.6], "PBE0-D3(BJ)": [-16.2, -11.0, -7.4], "r²SCAN-D4": [-15.6, -10.5, -7.0], "ωB97M(2)": [-18.8, -13.1, -9.2], "CCSD(T)": [-18.4, -12.8, -8.9]}}, "H2": {"fastest_at_400_°C": "H2 → 2 H", "log10 of a ceiling on the calculated channels' forward rate per second at 200, 300 and 400 °C": {"ωB97M-V": [-39.8, -31.6, -25.8], "PBE0-D3(BJ)": [-38.0, -30.1, -24.5], "r²SCAN-D4": [-39.4, -31.3, -25.6], "ωB97M(2)": [-39.8, -31.6, -25.8], "CCSD(T)": [-40.2, -31.9, -26.1]}}}}, "simulated_growth": {"about": "Simulated every 25 °C. Growth is the metal's atoms a nm² in the last cycle, and counts from 0.15. It's unlimited, as in chemical vapour deposition, if it's over 30 or if a dose of the precursor by itself still deposits over a quarter as much after 200 to 1,900 s of it, on the shared steps, which lack any traps or routes that this cycle's add. That deposit may then still be changing, by tenfold or more. What one reactant deposits otherwise is named at about that share, and etching is a net loss of the metal. Such rates assume an endless supply of gas. Self-limited growth needn't be saturated, since the cycle may clear the residues that stop a reactant by itself. A window is where growth is self-limited, the metal's share of the deposit is within 9 at.% of the film's, the precursor doesn't go on depositing with its residues, and no foreign solid is named. One is named only if it's favoured at the end of every dose (in unlimited growth, of the precursor's), among the elements and the incomplete set of compounds, nearly all binary, that were calculated. The face also has to hold over one atom a nm² of each of its foreign elements, even if only in whole ligands, so a solid may be favoured within a window too. Of several, the one that gains most for each of its atoms is named, though another may be more stable. All four functionals put every checked deposition from a halide, a carbonyl or RuO4 too far uphill, by about half of its enthalpy's mean size, so a lack of growth, or etching, may be false even where they agree.", "doubt": "The precursor's carbon has no sink in the model's main runs, so any that stays shuts the face, and limits the growth by assumption. A lack of deposition by the precursor alone, or a window's upper end, is therefore no sign that it's stable. In the other limit, if its carbon can also become graphite with no barrier, which may be too easy, the precursor alone first goes on depositing at 425 °C in rev-vdW-DF2. Only bare C atoms and chains become graphite, so any other fragments can jam the face, and delay that by over 100 K. Up to 400 °C the film is etched as TiCl4 in only some functionals (300 to 400 °C in rev-vdW-DF2; 275 to 400 °C in optB88-vdW; 350 to 400 °C in RPBE), so that may be their error.", "rev-vdW-DF2": {"outcomes": {"50 to 275 °C": "no growth of TiSi, with solid TiC favoured", "300 to 400 °C": "etching, with solid TiC favoured", "425 to 525 °C": "etching, with solid TiC favoured; a dose converts or removes nearly all of the main solid within reach, so the amounts may depend on that assumed depth", "550 to 600 °C": "etching, with solid C favoured; a dose converts or removes nearly all of the main solid within reach, so the amounts may depend on that assumed depth", "625 to 650 °C": "etching; a dose converts or removes nearly all of the main solid within reach, so the amounts may depend on that assumed depth"}, "°C": [100, 150, 200, 250, 300, 350, 400], "Ti in a cycle": [0, 0, 0, 0, -0.18, -0.78, -2.2], "Si in a cycle": [0, 0, 0, 0, -0.18, -0.78, -2.2], "Ti from the precursor alone, with no sink for its carbon": [0, 0, 0, 0, 0, 0, 0.015], "Ti from the precursor alone, if its residues can form solids, and its carbon graphite, with no barrier": [0, 0, 0, 0, 0, 0, 0.042], "C left in broken ligands by its first dose": [21, 21, 21, 21, 21, 21, 20], "at_275_°C_where_the_cycles_give_no_growth": {"left_on_each_nm2": {"Cl*": 3.3, "Ti(cyclo[CCHCHCHCHCH])*": 3.0}}}, "r²SCAN+rVV10": {"outcomes": {"50 to 350 °C": "no growth of TiSi, with solid TiC favoured", "375 to 425 °C": "self-limited growth, with solid TiC favoured", "450 to 475 °C": "self-limited growth", "500 °C": "no growth of TiSi", "525 °C": "etching", "550 to 650 °C": "etching; a dose converts or removes nearly all of the main solid within reach, so the amounts may depend on that assumed depth"}, "°C": [100, 150, 200, 250, 300, 350, 400], "Ti in a cycle": [0, 0, 0, 0, 0, 0.044, 0.51], "Si in a cycle": [0, 0, 0, 0, 0, 0.044, 0.49], "Ti from the precursor alone, with no sink for its carbon": [0, 0, 0, 0, 0, 0, 0.018], "Ti from the precursor alone, if its residues can form solids, and its carbon graphite, with no barrier": [0, 0, 0, 0, 0, 0, 0.06], "C left in broken ligands by its first dose": [16, 21, 21, 21, 21, 21, 20], "at_350_°C_where_the_cycles_give_no_growth": {"left_on_each_nm2": {"Ti(cyclo[CCHCHCHCHCH])*": 2.9, "Cl*": 1.1, "Si*": 0.45}, "most_limiting_step": "Ti(C6H6)* → Ti* + C6H6*, in the dose and purge of H2. Its barrier on the bare face is 1.74 eV. Made ten times faster both ways, it raises the growth a few cycles later from 0.044 to 0.28, the most of 39 tried that pile up no residue. Over the last 20 of 200 more cycles the mean growth is 0.28 with that haste, and 0.044 without. It makes a bare adatom, which real growth may not need."}}, "optB88-vdW": {"outcomes": {"50 to 250 °C": "no growth of TiSi, with solid TiC favoured", "275 to 375 °C": "etching, with solid TiC favoured", "400 to 425 °C": "etching; a dose converts or removes nearly all of the main solid within reach, so the amounts may depend on that assumed depth", "450 °C": "etching, with solid TiC favoured; a dose converts or removes nearly all of the main solid within reach, so the amounts may depend on that assumed depth", "475 to 550 °C": "etching, with solid C favoured; a dose converts or removes nearly all of the main solid within reach, so the amounts may depend on that assumed depth", "575 to 650 °C": "etching; a dose converts or removes nearly all of the main solid within reach, so the amounts may depend on that assumed depth"}, "°C": [100, 150, 200, 250, 300, 350, 400], "Ti in a cycle": [0, 0, 0, -0.017, -0.69, -2.0, -7.4], "Si in a cycle": [-0.0079, 0, 0, -0.017, -0.69, -2.0, -7.4], "Ti from the precursor alone, with no sink for its carbon": [0, 0, 0, 0, 0, 0.02, 0], "Ti from the precursor alone, if its residues can form solids, and its carbon graphite, with no barrier": [0, 0, 0, 0, 0, 0.062, 0.97], "still_changing_in_the_last_cycle": "100 to 125 °C", "where_the_film_loses_almost_only_Si,_which_can't_last": "75 °C", "C left in broken ligands by its first dose": [20, 21, 21, 21, 20, 20, 20], "at_250_°C_where_the_cycles_give_no_growth": {"left_on_each_nm2": {"Cl*": 4.1, "Ti(cyclo[CCHCHCHCHCH])*": 3.0}}}, "RPBE": {"outcomes": {"50 to 325 °C": "no growth of TiSi", "350 to 400 °C": "etching", "425 to 650 °C": "etching; a dose converts or removes nearly all of the main solid within reach, so the amounts may depend on that assumed depth"}, "°C": [100, 150, 200, 250, 300, 350, 400], "Ti in a cycle": [0, 0, 0, 0, -0.047, -0.33, -1.9], "Si in a cycle": [0, 0, 0, 0, -0.047, -0.33, -1.9], "Ti from the precursor alone, with no sink for its carbon": [0, 0, 0, 0, 0, 0, 0], "Ti from the precursor alone, if its residues can form solids, and its carbon graphite, with no barrier": [0, 0, 0, 0, 0, 0, 0], "C left in broken ligands by its first dose": [0, 0, 0, 0, 0, 0, 0], "at_325_°C_where_the_cycles_give_no_growth": {"left_on_each_nm2": {}}}, "rev-vdW-DF2, if every adsorbate crowds every other": {"50 to 75 °C": "no growth of TiSi, with solid C favoured", "100 to 375 °C": "no growth of TiSi, with solid TiC favoured", "400 to 450 °C": "self-limited growth, off the film's composition, with solid TiC favoured", "475 °C": "etching, with solid TiC favoured", "500 °C": "etching, with solid TiC favoured; a dose converts or removes nearly all of the main solid within reach, so the amounts may depend on that assumed depth", "525 to 550 °C": "etching, with solid C favoured; a dose converts or removes nearly all of the main solid within reach, so the amounts may depend on that assumed depth", "575 to 650 °C": "etching; a dose converts or removes nearly all of the main solid within reach, so the amounts may depend on that assumed depth"}, "rev-vdW-DF2, if a metal atom can join or leave the film with one halogen, as at a kink": {"50 to 175 °C": "no growth of TiSi, with solid TiC favoured", "200 to 250 °C": "etching, with solid TiC favoured", "275 to 350 °C": "etching, with solid C favoured; a dose converts or removes nearly all of the main solid within reach, so the amounts may depend on that assumed depth", "375 to 400 °C": "etching, with solid TiC favoured; a dose converts or removes nearly all of the main solid within reach, so the amounts may depend on that assumed depth", "425 to 600 °C": "etching, with solid C favoured; a dose converts or removes nearly all of the main solid within reach, so the amounts may depend on that assumed depth", "625 to 650 °C": "etching; a dose converts or removes nearly all of the main solid within reach, so the amounts may depend on that assumed depth"}}, "one_simulated_cycle": {"about": "Cycle 21 of rev-vdW-DF2's simulation at 400 °C, on each nm². Only the largest amounts are given.", "doses": [{"dose": "Ti(C6H6)2", "gases_given_off_less_taken_up": {"H2(g)": 0.72, "Ti(C6H6)2(g)": -0.25, "C2H2(g)": 0.0094}, "left_after_its_purge": {"Ti(cyclo[CCHCHCHCHCH])*": 2.5, "CCC*": 0.62, "CCHCHCHCC*": 0.15, "Cl*": 0.12, "Si*": 0.079}, "change_in_solids": {"TiSi(s)": -0.83, "Ti5Si4(s)": 0.21, "Ti5Si3(s)": -0.038}}, {"dose": "SiHCl3", "gases_given_off_less_taken_up": {"SiHCl3(g)": -930, "SiCl2(g)": 930, "HCl(g)": 900, "H2(g)": 13, "SiCl4(g)": 4.6, "TiCl4(g)": 2.4, "SiH2Cl2(g)": 0.14}, "left_after_its_purge": {"Cl*": 2.6, "Ti(cyclo[CCHCHCHCHCH])*": 2.5, "CCC*": 0.76, "CCHCHCHCC*": 0.14}, "change_in_solids": {"TiSi(s)": -1.1, "Ti5Si4(s)": -0.27}}, {"dose": "H2", "gases_given_off_less_taken_up": {"HCl(g)": 2.6, "H2(g)": -2.5, "C6H6(g)": 0.44, "CH4(g)": 0.16, "C2H4(g)": 0.053, "C2H2(g)": 0.011}, "left_after_its_purge": {"Ti(cyclo[CCHCHCHCHCH])*": 2.3, "CCC*": 0.34, "Cl*": 0.08}, "change_in_solids": {"TiSi(s)": -0.29, "Ti5Si4(s)": 0.052, "Ti5Si3(s)": 0.034}}]}, "simulated_window_up_to_400_°C": {"rev-vdW-DF2": "none", "r²SCAN+rVV10": "none", "optB88-vdW": "none", "RPBE": "none", "agreement": "No functional has one.", "rev-vdW-DF2, if every adsorbate crowds every other": "none", "rev-vdW-DF2, if a metal atom can join or leave the film with one halogen, as at a kink": "none", "self-limited growth, without the window's other conditions": {"rev-vdW-DF2": "none", "r²SCAN+rVV10": "375 to 400 °C", "optB88-vdW": "none", "RPBE": "none"}}}